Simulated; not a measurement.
{"film": "HfSi", "face": "HfSi(210)", "precursor": "Hf(N(CH3)2)4", "co_reactants": ["SiH4", "H2"], "about": "A calculated cycle of thermal atomic layer deposition (ALD), in growth on one face of the film itself, so it says nothing of nucleation on another material. Its values are calculated, and use a measurement only where they say so. The precursor and the process may never have been tried, and volatility wasn't calculated. * marks an adsorbed species, (g) a gas and (s) a solid. Formulas show which atoms are joined, and no multiple bonds.", "caveat": "In rev-vdW-DF2's tests of this slab with Cl, CO and an adatom, a finer k-mesh than the energies' moved an energy of adsorption by up to 0.004 eV (0.2%), a wider cell (where the site was the same) by 0.009 eV (0.5%), and more held layers by 0.07 eV (4.1%), where the percentages are of those energies' mean size.", "series": ["Thermal ALD on HfSi(210) with SiH4 and then H2, in which the metal's precursor changes", "Thermal ALD on HfSi(210) from Hf(N(CH3)2)4, in which the co-reactant changes", "Thermal ALD from Hf(N(CH3)2)4 and SiH4 and then H2, in which the film or its face changes"], "conditions": "Hf(N(CH3)2)4 at 10 Pa for 2 s, then SiH4 at 100 Pa for 10 s, then H2 at 100 Pa for 10 s, each followed by 5 s in vacuum.", "method": {"slab": "The slab was cut from the crystal at rev-vdW-DF2's lattice (a = 6.878, b = 3.778, c = 5.234 Å), and is 6.0 Å thick, with its lowest 42% of atoms held and Si outermost. In rev-vdW-DF2 it had the lowest surface energy of 39 endings of 9 low-index faces that aren't polar, each in its smallest cell, at chemical potentials midway between those of the film's equilibria with its two neighbouring solids.", "dft": "Plane-wave PAW DFT in our DFT code. Each adsorbed fragment and each step was calculated alone on a slab about 11 to 14 Å wide. Learned potentials proposed poses and paths, and rev-vdW-DF2 gave the structures and the adsorbates' harmonic vibrations. r²SCAN+rVV10, optB88-vdW and RPBE are single points on those. optB88-vdW is close kin to rev-vdW-DF2, so their agreement shows little. RPBE has no dispersion, and can leave a molecule unbound on those structures, which acts as a false barrier to its landing, so its kinetics means little for bulky precursors.", "network": "The steps were listed by rule: the loss of each ligand, the scissions of small fragments, chosen transfers of H and of ligands, and the ways to volatile products. A step outside that list may be faster. A metal complex or silane that any of our cycles doses is taken only in the pose in which it lands, even where a step makes it on the face. Some have a form that is lower by 0.2 to about 2 eV, so such a step can be far too slow. A larger ligand breaks down only by the one or two routes that a rough search with the learned potential PET-MAD found easiest, and takes H in one order. That choice matters: for one Ru precursor, adding other cycles' carbon fragments cut the growth 7 to 600 times, and the precursor's own deposition thousands of times.", "rates": "Harmonic transition-state theory, on the adsorbates' own modes less a saddle's lowest, with those under 50 cm⁻¹ raised to that, and ideal gases with their full entropy. There's no tunnelling, and equivalent paths count once. Diffusion and a molecule's landing in its adsorbed state are assumed to have no barrier. An atom joins or leaves a solid, with no barrier, as a bare adatom. On a flat face a lone one usually lies well above the solid, so the last ligand may leave more easily at a real step or island. A metal atom can also do so with one of the face's O, as at a kink, and in a further run with one halogen. Either can give etching, which may or may not be real. Where DFT's layers of a compound film's own elements, or of Al or Zn, gather into islands, atoms also pass straight between those and the solids, which can speed etching as well as growth, though a step's values are a lone adatom's. Other atoms first have to leave theirs.", "simulation": "Our own mean-field rate equations, with 15 sites a nm² and nothing fitted to measurements, ran from the clean face for up to 100 cycles. Residues can go on building up for thousands, so even a growth that isn't marked as still changing may later fall, or stop. By-products never return, one with a metal, Si or B but no C or H leaves no faster than its vapour pressure in that functional allows (where it isn't also a reactant, and the calculated solids and 100 Pa of O2 can make it up; RPBE's is often many powers of ten above the others', and can give false etching), and the face keeps its structure. In a cycle, residues stay on top and block the face, and a solid that their chemical potentials favour is only noted. The precursor was also run by itself, on the steps that all its cycles on this face share, and once more with its metal's carbides, nitrides, oxides and phosphides free to grow and one atomic layer of the film within reach. Any carbon of its own can also become graphite, with no barrier, in a third such run, and in no other. In those three its own O, and its N except on a nitride, are crowded as its other fragments are. No other solid has a surface of its own, so the model can miss the growth of an oxide that ends a real window. The cycles ended sooner only where they repeated exactly, or were very slow to integrate. Any others are marked as still changing if their deposit varied by over 5% plus 0.005 atoms a nm² in the last 30, unless they swing. A swing's mean can depend on the time steps. The metal and each calculated compound of the film's two elements can grow, with no barrier to nucleation or to mixing, though a bare metal atom reaches a compound only through its pure solid, and one atomic layer of the earlier film can react in each cycle, or in the whole of a reactant's run by itself. Many windows rest on that depth. Si or B that nothing takes up stays adsorbed, so its dose limits itself by assumption. Bare foreign adatoms that are under 1e-20 a site name no solid, unless the face also holds islands of them, or bare carbon chains.", "crowding": "A fragment's binding weakens as in DFT's layers of it, or of one with the same two or more atoms other than H, and steeply beyond the densest, which a small cell can make too sharp for a large ligand. Any other, and NH3, is raised by the layer's spreading pressure times its van der Waals footprint, and if it's volatile by at most its binding. Any attraction in DFT's layers is left out, unless single atoms gather into islands. A gas with a calculated vapour pressure counts as volatile above 1e-4 Pa, a sharp switch that can itself start or stop the growth. Only this cycle's own layers lend their curves, so another cycle on this face may crowd the same fragment differently. A molecule that may lie on top of the layer takes almost no room, so one that evaporates slowly can pile up past a layer. A metal complex's saddle is raised as its reactants are, and any other by the mean of its two sides. There are no hydrogen bonds between unlike species, so NH3 and H2O are hindered too much. In 5678 of our rev-vdW-DF2 calculations of a fragment or a saddle in a layer of another, made after this rule was chosen, the mean rise was 0.52 eV, and 0.80 eV by this rule, whose mean error was 0.50 eV (77% of the rises' mean size). 40% of those layers were of O, CO, Cl or F, and 75% on pure metals. A full layer can jam, since a step's products need their whole size in it, which can give a false lack of growth. Growth can be very sensitive to those sizes: making one residue 7% smaller cut one cycle's a hundredfold, and giving fragments that differ only in H their own sizes, in place of one, moved some onsets by over 200 K, in several functionals alike. The model also assumes that H crowds only H, that bare metal atoms crowd only each other, that a co-reactant's own O, N, halogen, Si, B, Al or Zn species crowd only each other (but for O beside a halide or oxide precursor), and that all the rest crowd each other. In DFT's layers those groups do crowd each other. The assumption stands in for a real layer's defects and for reactions on top of it, so the groups' amounts can add up to more than a real face holds. One further run has a single group. Where a layer was calculated in two cells, and its lone fragment binds more strongly in the wider one than in the narrower, that gain is left out, as is any smaller repulsion."}, "checks_against_measurements": ["This model missed our pass mark against published processes (70% of each outcome right, and temperatures within 50 K, better than guessing their median and 75% in order). So did an earlier version, whose cases guided its changes. It ran at its own doses, on flat faces, and is fitted to no case, but wasn't built blind to any. Growth counted, self-limited or not, at any temperature that the paper tried, unless one foreign solid stayed favoured. The figures are rev-vdW-DF2's. Its new cases are too few for a pass. Of 6 processes that grew the metal, it grew it in 3, but all of those are just old cases with one more dose. In 6 that grew an oxide or a nitride, it grew no metal, but nothing else either. For 7 precursors, its temperatures of decomposition were a mean 219 K from the published ones (42% of the absolute temperature; +162 K with its sign), or 120 K (23%; +40 K) if their carbon can become graphite, against 85 K for guessing their median. Many of the published ones are only upper bounds, and one is disputed. On the old cases, which are no test of the changes, it grew the metal in 19 of the 24 that did (RPBE in 4, and rev-vdW-DF2 in 2 if every adsorbate crowds every other), and wrongly in 3 of the 11 that didn't. It was off by 78 K (16%; +58 K) in 18 lowest reported temperatures of growth, against 47 K for guessing, and by 267 K (50%; +255 K) in 8 of decomposition, or 126 K (24%; +37 K) with graphite, against 86 K. Temperatures outside 50 to 650 °C count as those ends, and without graphite 9 of the 15 precursors didn't decompose below 650 °C. Most of the processes that grew the metal burn the ligands of Ru, Rh or Ir, and none confirms the model's growth from a chloride, or of a silicide or an aluminide.", "The model also missed our pass mark on published processes for Co, Cu, Ni, Pt, W and four nitrides, with no silicide or aluminide among them. They were listed beforehand, but the model was then changed after runs on closely related cycles, and a few weren't calculated. In rev-vdW-DF2 it grew the metal in 13 of 15 that did (7 if every adsorbate crowds every other, and 4 in RPBE), though two of those were only a Cu precursor's own decomposition. The count stayed at 13 until more of nitrogen's steps were added, which made it 14, but that came after these results had been seen, so the gain is no test. It grew the metal in just 2 of 12 more that had been set aside as poorer tests. It grew a conducting nitride in 2 of 10 that did, and only from 450 °C. Of 28 that gave an oxide, another nitride or nothing, it wrongly grew the conductor in 11 (4 with that crowding), and nothing in 14. With O₂ or O₃ as the only co-reactant, all 12 processes of Co, Cu, Ni and W really gave oxides, but it gave the metal in 7. It was off by a mean 122 K (23% of the absolute temperature; +89 K with its sign) in 11 lowest reported temperatures of growth, most of all on the nitrides, against 79 K for guessing their median. In 11 temperatures of decomposition, many only bounds and none on Cu or Ni, it was off by 264 K (51%; +264 K), or 135 K (26%; +84 K) with graphite, against 66 K. Those figures count as 650 °C the 2 that didn't grow below that, and the 7 that didn't decompose (1 with graphite).", "Against the tabulated enthalpies of 26 whole reactions of 12 precursors (halides, carbonyls and RuO₄), for each molecule of precursor, the mean absolute error was 1.57 eV (47% of the mean size) in rev-vdW-DF2, 1.59 (47%) in r²SCAN+rVV10, 1.94 (57%) in optB88-vdW and 1.76 (52%) in RPBE. Every one was too far uphill in every method, so the methods' spread doesn't show this error. VASP repeated three of them in all but RPBE, and was a further 0.05 to 0.36 eV uphill (2% to 13% of the error). In rev-vdW-DF2, 93 differences between them of over 0.3 eV (5.1 on average) were 15% off, and 95% had the right sign. So rev-vdW-DF2 missed our pass mark (0.5 eV and 15%). For 3 that burn two precursors' ligands, the mean absolute error was 5.53 eV (8.9% of the mean size) in rev-vdW-DF2, 4.46 (7.1%) in r²SCAN+rVV10, 5.67 (9.1%) in optB88-vdW and 4.88 (7.8%) in RPBE. So rev-vdW-DF2 missed our pass mark (the same).", "Against 15 barriers of small molecules on Ru, Rh, Ir and NiAl, derived from measurements (three are those of functionals that match molecular beams, one of them RPBE), the mean absolute error was 0.41 eV (46% of the mean size) in rev-vdW-DF2, 0.50 (55%) in r²SCAN+rVV10, 0.35 (39%) in optB88-vdW and 0.16 (18%) in RPBE. On average rev-vdW-DF2 put the 7 from the gas 0.56 eV (77%) too low, the 5 splittings on the surface 0.29 eV (31%) too low and the 3 recombinations 0.28 eV (22%) too high. In rev-vdW-DF2, 29 differences between them of over 0.2 eV (0.87 on average) were 58% off, and 86% had the right sign. So rev-vdW-DF2 missed our pass mark (0.2 eV and 25%, with differences under 50% off and 85% right in sign). RPBE met it. Trends between faces are barely tested. No measured case had a halogen, a precursor or a large ligand, or was on Mo or a silicide.", "Against 9 binding energies of H, O and small molecules on Ru, Rh and Ir, derived from measurements, the mean absolute error was 0.33 eV (29% of the mean size) in rev-vdW-DF2, 0.49 (43%) in r²SCAN+rVV10, 0.33 (29%) in optB88-vdW and 0.29 (25%) in RPBE. In rev-vdW-DF2, all of them were too strong. RPBE's error is mostly that of NH₃ and two alkanes, which it binds too weakly or not at all. In rev-vdW-DF2, 7 differences between them of over 0.2 eV (0.61 on average) were 25% off, and 100% had the right sign. So rev-vdW-DF2 missed our pass mark (0.2 eV and 25%, with differences under 50% off and 85% right in sign). Trends between faces are barely tested. No measured case had a halogen, a precursor or a large ligand, or was on Mo or a compound."], "this_network": {"fragments": 55, "steps": {"with a saddle": 86, "with no saddle on their lowest proposed path": 1, "with an estimated top": 1}, "layers": 16}, "how_steps_are_given": "Each functional's list is the reaction energy and the barrier (electronic, in eV), and log10 of the rate constant per second at 200, 300 and 400 °C. All are for the bare face, and count from reactants that lie apart, so crowding changes them. A rate is the constant times each reactant's coverage, and a landing's is for one site at its dose's pressure. The bonds and the prefactor are rev-vdW-DF2's, and the prefactor goes with the electronic barrier at 300 °C. The lists of fastest steps rank only scissions, chosen transfers and desorption, and not additions or most other reverse steps, which may be faster.", "cycle": {"simulation": "rev-vdW-DF2's at 375 °C", "outcome": "self-limited growth, off the film's composition, with solid Si3N4 favoured", "its last cycle's balance for each Hf atom, to two figures, without traces but with side reactions, which an endless supply of gas can make huge": "Hf(N(CH3)2)4(g) + 2 SiH4(g) → HfSi2(s) + 3 CH3NCH2(g) + 0.31 C2H4(g) + 0.1 C2H2(g) + 0.97 HCN(g) + 6.9 H2(g) + 0.16 CH4(g)", "route": "One closed route along that cycle's net flows, for one unit of HfSi2. Others run beside it, so its net reaction needn't be the balance. On balance this route takes up no H2.", "net": {"reaction": "Hf(N(CH3)2)4(g) + 2 SiH4(g) → HfSi2(s) + 4 CH3NCH2(g) + 6 H2(g)", "electronic energy, and free energy at 200, 300 and 400 °C with each gas at 1 bar, in eV": {"rev-vdW-DF2": [4.57, -0.47, -1.35, -2.25], "r²SCAN+rVV10": [5.22, 0.19, -0.7, -1.6], "optB88-vdW": [5.02, -0.02, -0.9, -1.8], "RPBE": [4.16, -0.87, -1.76, -2.65]}, "agreement": "The functionals agree on the sign at 300 °C, where they differ by up to 1.06 eV, or 90% of its mean size."}, "doses": [{"dose": "Hf(N(CH3)2)4", "sum": "Hf(N(CH3)2)4(g) + Si* → HfSi(s) + 4 CH3NCH2(g) + 2 H2(g)", "steps": [{"step": "Hf(N(CH3)2)4(g) → Hf(N(CH3)2)4*", "rev-vdW-DF2": [-2.79, 0.0, 3.6, 3.6, 3.6], "r²SCAN+rVV10": [-3.09, 0.0, 3.6, 3.6, 3.6], "optB88-vdW": [-2.88, 0.0, 3.6, 3.6, 3.6], "RPBE": [0.2, 0.2, -10.2, -9.6, -9.1]}, {"step": "Hf(N(CH3)2)4* → Hf(N(CH3)2)3* + N(CH3)2*", "rev-vdW-DF2": [-0.46, 8.5, 9.3, 9.9], "r²SCAN+rVV10": [-0.4, 0.48, 8.0, 8.9, 9.5], "optB88-vdW": [-0.47, 8.5, 9.3, 9.8], "RPBE": [-1.03, 0.25, 10.5, 11.0, 11.3], "bonds_at_the_saddle": "Hf–N 3.17 Å", "log10_prefactor": 13.1}, {"step": "Hf(N(CH3)2)3* → Hf(N(CH3)2)2* + N(CH3)2*", "rev-vdW-DF2": [0.84, 1.38, -0.5, 2.0, 3.8], "r²SCAN+rVV10": [0.99, 1.57, -2.6, 0.3, 2.4], "optB88-vdW": [0.89, 1.34, -0.1, 2.4, 4.1], "RPBE": [0.78, 1.11, 2.3, 4.4, 5.8], "bonds_at_the_saddle": "Hf–N 3.79 Å", "log10_prefactor": 14.1}, {"step": "Hf(N(CH3)2)2* → Hf(CH3NCH2)(N(CH3)2)* + H*", "rev-vdW-DF2": [0.06, 0.65, 7.2, 8.2, 8.9], "r²SCAN+rVV10": [0.03, 0.69, 6.7, 7.8, 8.5], "optB88-vdW": [0.06, 0.69, 6.8, 7.8, 8.6], "RPBE": [0.14, 0.75, 6.1, 7.3, 8.1], "bonds_at_the_saddle": "C–H 1.56 Å", "log10_prefactor": 13.9}, {"step": "Hf(CH3NCH2)(N(CH3)2)* → Hf(N(CH3)2)* + CH3NCH2*", "rev-vdW-DF2": [1.18, 1.65, -3.5, -0.4, 1.8], "r²SCAN+rVV10": [1.4, 1.91, -6.2, -2.7, -0.2], "optB88-vdW": [1.33, 1.68, -3.8, -0.6, 1.6], "RPBE": [1.46, 1.46, -3.0, -0.3, 1.7], "bonds_at_the_saddle": "Hf–N 3.72 Å", "log10_prefactor": 14.1}, {"step": "Hf(N(CH3)2)* → Hf(CH3NCH2)* + H*", "rev-vdW-DF2": [0.21, 0.85, 6.1, 7.5, 8.5], "r²SCAN+rVV10": [0.22, 0.9, 5.6, 7.1, 8.1], "optB88-vdW": [0.23, 0.85, 6.2, 7.6, 8.5], "RPBE": [0.03, 0.59, 8.9, 9.8, 10.5], "bonds_at_the_saddle": "C–H 1.64 Å", "log10_prefactor": 15.0}, {"step": "Hf(CH3NCH2)* → Hf* + CH3NCH2*", "rev-vdW-DF2": [1.04, 1.27, -1.5, 0.9, 2.5], "r²SCAN+rVV10": [1.3, 1.51, -4.0, -1.3, 0.7], "optB88-vdW": [1.11, 1.31, -2.0, 0.5, 2.2], "RPBE": [1.51, 1.75, -6.6, -3.4, -1.1], "bonds_at_the_saddle": "Hf–N 3.95 Å", "log10_prefactor": 12.0}, {"step": "N(CH3)2* → CH3NCH2* + H*", "times": "2", "rev-vdW-DF2": [0.18, 0.87, 4.3, 5.6, 6.6], "r²SCAN+rVV10": [0.19, 0.95, 3.5, 5.0, 6.0], "optB88-vdW": [0.33, 0.95, 3.4, 4.9, 6.0], "RPBE": [0.66, 1.19, 0.9, 2.8, 4.2], "bonds_at_the_saddle": "C–H 1.74 Å", "log10_prefactor": 13.3}, {"step": "CH3NCH2* → CH3NCH2(g)", "times": "4", "rev-vdW-DF2": [1.7, 1.7, 0.5, 3.5, 5.6], "r²SCAN+rVV10": [1.79, 1.79, -0.5, 2.7, 4.9], "optB88-vdW": [1.64, 1.64, 1.0, 4.0, 6.0], "RPBE": [0.64, 0.64, 11.8, 12.8, 13.1], "log10_prefactor": 18.4}, {"step": "2 H* → H2*", "times": "2", "rev-vdW-DF2": [0.09, 0.67, 6.5, 7.7, 8.6], "r²SCAN+rVV10": [0.1, 0.71, 6.1, 7.4, 8.3], "optB88-vdW": [0.05, 0.66, 6.6, 7.8, 8.6], "RPBE": [-0.03, 0.62, 7.1, 8.2, 9.0], "bonds_at_the_saddle": "H–H 1.29 Å", "log10_prefactor": 13.6}, {"step": "H2* → H2(g)", "times": "2", "rev-vdW-DF2": [0.38, 0.38, 11.0, 11.6, 11.9], "r²SCAN+rVV10": [10.4, 11.1, 11.5], "optB88-vdW": [0.37, 0.37, 11.2, 11.7, 12.1], "RPBE": [0.18, 0.18, 13.0, 13.1, 13.1], "log10_prefactor": 14.9}, {"step": "Hf* → Hf(s)", "reaction_energy_eV": {"rev-vdW-DF2": -1.46, "r²SCAN+rVV10": -1.71, "optB88-vdW": -1.49, "RPBE": -1.51}}, {"step": "1/2 Hf(s) + Si* → 1/2 HfSi2(s)", "times": "2", "reaction_energy_eV": {"rev-vdW-DF2": -0.97, "r²SCAN+rVV10": -1.07, "optB88-vdW": -0.96, "RPBE": -0.96}}, {"step": "HfSi2(s) → HfSi(s) + Si*", "reaction_energy_eV": {"rev-vdW-DF2": 0.21, "r²SCAN+rVV10": 0.19, "optB88-vdW": 0.21, "RPBE": 0.19}}]}, {"dose": "SiH4", "sum": "HfSi(s) + 2 SiH4(g) → HfSi2(s) + 4 H2(g) + Si*", "steps": [{"step": "SiH4(g) → SiH4*", "times": "2", "rev-vdW-DF2": [-1.21, 0.0, 5.2, 5.1, 5.1], "r²SCAN+rVV10": [-1.31, 0.0, 5.2, 5.1, 5.1], "optB88-vdW": [-1.14, 0.0, 5.2, 5.1, 5.1], "RPBE": [-0.58, 0.0, 5.2, 5.1, 5.1]}, {"step": "SiH4* → SiH3* + H*", "times": "2", "rev-vdW-DF2": [-0.03, 0.19, 11.7, 11.9, 12.2], "r²SCAN+rVV10": [-0.05, 0.22, 11.4, 11.7, 12.0], "optB88-vdW": [0.04, 0.22, 11.4, 11.8, 12.0], "RPBE": [0.07, 0.23, 11.3, 11.7, 11.9], "bonds_at_the_saddle": "Si–H 1.89 Å", "log10_prefactor": 13.7}, {"step": "SiH3* → SiH2* + H*", "times": "2", "rev-vdW-DF2": [0.03, 0.23, 11.2, 11.6, 11.8], "r²SCAN+rVV10": [0.08, 0.27, 10.9, 11.3, 11.6], "optB88-vdW": [0.03, 0.26, 10.9, 11.3, 11.6], "RPBE": [0.07, 0.25, 11.0, 11.4, 11.6], "bonds_at_the_saddle": "Si–H 1.98 Å", "log10_prefactor": 13.6}, {"step": "SiH2* → SiH* + H*", "times": "2", "rev-vdW-DF2": [0.29, 0.57, 7.9, 8.9, 9.6], "r²SCAN+rVV10": [0.37, 0.62, 7.4, 8.5, 9.2], "optB88-vdW": [0.31, 0.6, 7.6, 8.6, 9.3], "RPBE": [0.38, 0.58, 7.8, 8.8, 9.5], "bonds_at_the_saddle": "Si–H 2.15 Å", "log10_prefactor": 13.9}, {"step": "SiH* → Si* + H*", "times": "2", "rev-vdW-DF2": [-0.11, 0.29, 10.8, 11.2, 11.5], "r²SCAN+rVV10": [-0.16, 0.29, 10.7, 11.1, 11.5], "optB88-vdW": [-0.02, 0.39, 9.7, 10.3, 10.8], "RPBE": [-0.07, 0.35, 10.1, 10.7, 11.1], "bonds_at_the_saddle": "Si–H 1.92 Å", "log10_prefactor": 13.7}, {"step": "HfSi(s) + Si* → HfSi2(s)", "reaction_energy_eV": {"rev-vdW-DF2": -0.21, "r²SCAN+rVV10": -0.19, "optB88-vdW": -0.21, "RPBE": -0.19}}, {"step": "2 H* → H2*", "times": "4", "values": "as above"}, {"step": "H2* → H2(g)", "times": "4", "values": "as above"}]}]}, "competing_reactions": {"fastest_steps_of_each_reactant_and_ligand": {"Hf(N(CH3)2)4*": [{"step": "Hf(N(CH3)2)4* → Hf(N(CH3)2)3* + N(CH3)2*", "values": "as above"}, {"step": "Hf(N(CH3)2)4* → Hf(CH3NCH2)(N(CH3)2)3* + H*", "rev-vdW-DF2": [-0.2, 0.86, 5.5, 6.8, 7.8], "r²SCAN+rVV10": [-0.17, 0.94, 4.6, 6.1, 7.1], "optB88-vdW": [-0.14, 0.92, 4.9, 6.3, 7.3], "RPBE": [-0.02, 0.94, 4.7, 6.1, 7.2], "bonds_at_the_saddle": "C–H 1.65 Å", "log10_prefactor": 14.4}, {"step": "Hf(N(CH3)2)4* + H* → Hf(N(CH3)2)3* + HN(CH3)2*", "note": "Its top is the highest of several saddles.", "rev-vdW-DF2": [-0.87, 1.03, 2.1, 4.0, 5.4], "r²SCAN+rVV10": [-0.91, 1.09, 1.5, 3.6, 5.0], "optB88-vdW": [-0.85, 1.07, 1.7, 3.7, 5.1], "RPBE": [-1.49, 0.96, 2.8, 4.6, 5.9], "bonds_at_the_saddle": "Hf–N 2.37 Å, N–H 1.42 Å", "log10_prefactor": 13.1}, {"step": "Hf(N(CH3)2)4* → Hf(N(CH3)2)4(g)", "rev-vdW-DF2": [2.79, 2.79, -5.1, -0.1, 3.4], "r²SCAN+rVV10": [3.09, 3.09, -8.2, -2.7, 1.2], "optB88-vdW": [2.88, 2.88, -6.0, -0.8, 2.8], "RPBE": [-0.2, 0.0, 13.0, 13.1, 13.1], "log10_prefactor": 24.5}], "SiH4*": [{"step": "SiH4* → SiH3* + H*", "values": "as above"}, {"step": "SiH4* → SiH4(g)", "rev-vdW-DF2": [1.21, 1.21, 3.8, 5.9, 7.4], "r²SCAN+rVV10": [1.31, 1.31, 2.8, 5.1, 6.7], "optB88-vdW": [1.14, 1.14, 4.6, 6.6, 8.0], "RPBE": [0.58, 0.58, 10.5, 11.5, 12.1], "log10_prefactor": 16.6}], "H2*": [{"step": "H2* → H2(g)", "values": "as above"}, {"step": "H2* → 2 H*", "rev-vdW-DF2": [-0.09, 0.58, 7.4, 8.3, 8.9], "r²SCAN+rVV10": [-0.1, 0.61, 7.2, 8.1, 8.7], "optB88-vdW": [-0.05, 0.62, 7.1, 8.0, 8.7], "RPBE": [0.03, 0.65, 6.7, 7.7, 8.4], "bonds_at_the_saddle": "H–H 1.29 Å", "log10_prefactor": 13.4}], "N(CH3)2*": [{"step": "N(CH3)2* → CH3NCH2* + H*", "values": "as above"}]}, "the_precursor_alone": {"about": "One dose and purge of the precursor on the clean face at 400 °C, in rev-vdW-DF2's simulation.", "gases_given_off_less_taken_up_per_nm2": {"H2(g)": 16, "CH3NCH2(g)": 8.3, "Hf(N(CH3)2)4(g)": -3.2, "HCN(g)": 2.5, "HN(CH3)2(g)": 0.074, "C2H2(g)": 0.025}, "left_on_each_nm2": {"C2*": 3.3, "N*": 2.1}, "one_of_its_routes": "2 HfSi(s) + Hf(N(CH3)2)4(g) → Hf3Si2(s) + 4 CH3NCH2(g) + 2 H2(g)", "steps": [{"step": "Hf(N(CH3)2)4(g) → Hf(N(CH3)2)4*", "values": "as above"}, {"step": "Hf(N(CH3)2)4* → Hf(N(CH3)2)3* + N(CH3)2*", "values": "as above"}, {"step": "Hf(N(CH3)2)3* → Hf(N(CH3)2)2* + N(CH3)2*", "values": "as above"}, {"step": "Hf(N(CH3)2)2* → Hf(CH3NCH2)(N(CH3)2)* + H*", "values": "as above"}, {"step": "Hf(CH3NCH2)(N(CH3)2)* → Hf(N(CH3)2)* + CH3NCH2*", "values": "as above"}, {"step": "Hf(N(CH3)2)* → Hf(CH3NCH2)* + H*", "values": "as above"}, {"step": "Hf(CH3NCH2)* → Hf* + CH3NCH2*", "values": "as above"}, {"step": "N(CH3)2* → CH3NCH2* + H*", "times": "2", "values": "as above"}, {"step": "CH3NCH2* → CH3NCH2(g)", "times": "4", "values": "as above"}, {"step": "2 H* → H2*", "times": "2", "values": "as above"}, {"step": "H2* → H2(g)", "times": "2", "values": "as above"}, {"step": "Hf* → Hf(s)", "values": "as above"}, {"step": "3 HfSi(s) → Hf3Si2(s) + Si*", "times": "2/3", "reaction_energy_eV": {"rev-vdW-DF2": 1.0, "r²SCAN+rVV10": 1.15, "optB88-vdW": 0.97, "RPBE": 1.0}}, {"step": "1/2 Hf(s) + Si* → 1/2 HfSi2(s)", "times": "2", "values": "as above"}, {"step": "3/4 HfSi2(s) → 1/4 Hf3Si2(s) + Si*", "times": "4/3", "reaction_energy_eV": {"rev-vdW-DF2": 0.41, "r²SCAN+rVV10": 0.43, "optB88-vdW": 0.4, "RPBE": 0.39}}]}, "by_thermodynamics": {"about": "Each reactant's most favourable overall reaction by itself or with the film, whatever its rate, among the calculated solids and this network's gases, by rev-vdW-DF2's free energy at 300 °C.", "Hf(N(CH3)2)4": {"reaction": "22 HfSi(s) + Hf(N(CH3)2)4(g) → 11 HfSi2(s) + 8 HfC(s) + 4 HfN(s) + 12 H2(g)", "electronic energy, and free energy at 200, 300 and 400 °C with each gas at 1 bar, in eV": {"rev-vdW-DF2": [-8.68, -17.32, -18.51, -19.75], "r²SCAN+rVV10": [-7.65, -16.3, -17.49, -18.73], "optB88-vdW": [-9.53, -18.18, -19.36, -20.61], "RPBE": [-3.01, -11.66, -12.85, -14.09]}, "agreement": "The functionals agree on the sign at 300 °C, where they differ by up to 6.51 eV, or 38% of its mean size."}, "SiH4": {"reaction": "HfSi(s) + SiH4(g) → HfSi2(s) + 2 H2(g)", "electronic energy, and free energy at 200, 300 and 400 °C with each gas at 1 bar, in eV": {"rev-vdW-DF2": [-0.3, -0.83, -0.92, -1.03], "r²SCAN+rVV10": [-0.18, -0.71, -0.81, -0.91], "optB88-vdW": [-0.16, -0.69, -0.79, -0.89], "RPBE": [-0.02, -0.55, -0.64, -0.74]}, "agreement": "The functionals agree on the sign at 300 °C, where they differ by up to 0.28 eV, or 35% of its mean size."}, "H2": "none"}, "decomposition_in_the_gas": {"method": "Single points in Gaussian bases in our DFT code, on PBE0-D3(BJ) structures, for the single steps that a search with the learned potential OrbMol-v2 found likeliest. Saddles have transition-state theory's rates, and bonds that break without one a ceiling, from rejoining at every collision. The rates are for 10 Pa of the vapour in 100 Pa of N2, and are forward ones alone, so less is lost where the products rejoin. Surfaces, chains and routes of several steps aren't counted, and can be far faster. Against 5 measured rates of silanes' and aluminium alkyls' eliminations at high pressure, the rates were off by a mean factor of 18.1 in ωB97M-V, 19.8 in PBE0-D3(BJ) and 86.0 in r²SCAN-D4. As free-energy barriers, in ωB97M-V, 8 differences between them of over 0.2 eV (0.68 on average) were 29% off, and 100% had the right sign. So ωB97M-V missed our pass mark (tenfold, with differences under 50% off and 85% right in sign). No transition metal's rate was checked, nor the slowing at low pressure. These rates aren't in the simulation.", "Hf(N(CH3)2)4": {"fastest_at_400_°C": "Hf(N(CH3)2)4 → HfH(N(CH3)2)3 + CH3NCH2", "log10 of the calculated channels' forward rate per second at 200, 300 and 400 °C": {"ωB97M-V": [-6.4, -2.9, -0.3], "PBE0-D3(BJ)": [-7.8, -3.7, -0.5], "r²SCAN-D4": [-6.8, -3.3, -0.6], "ωB97M(2)": [-6.7, -3.2, -0.6]}}, "SiH4": {"fastest_at_400_°C": "SiH4 → SiH2 + H2", "doubts": ["This molecule is one of the check's. At 837 °C and high pressure, ωB97M-V's rate for single molecules is 7.4 times too slow."], "log10 of the calculated channels' forward rate per second at 200, 300 and 400 °C": {"ωB97M-V": [-13.9, -9.4, -6.3], "PBE0-D3(BJ)": [-14.8, -10.2, -6.9], "r²SCAN-D4": [-15.2, -10.5, -7.2], "ωB97M(2)": [-14.9, -10.2, -7.0], "CCSD(T)": [-14.4, -9.8, -6.7]}}, "H2": {"fastest_at_400_°C": "H2 → 2 H", "log10 of a ceiling on the calculated channels' forward rate per second at 200, 300 and 400 °C": {"ωB97M-V": [-39.8, -31.6, -25.8], "PBE0-D3(BJ)": [-38.0, -30.1, -24.5], "r²SCAN-D4": [-39.4, -31.3, -25.6], "ωB97M(2)": [-39.8, -31.6, -25.8], "CCSD(T)": [-40.2, -31.9, -26.1]}}}}, "simulated_growth": {"about": "Simulated every 25 °C. Growth is the metal's atoms a nm² in the last cycle, and counts from 0.15. It's unlimited, as in chemical vapour deposition, if it's over 30 or if a dose of the precursor by itself still deposits over a quarter as much after 200 to 1,900 s of it, on the shared steps, which lack any traps or routes that this cycle's add. That deposit may then still be changing, by tenfold or more. What one reactant deposits otherwise is named at about that share, and etching is a net loss of the metal. Such rates assume an endless supply of gas. Self-limited growth needn't be saturated, since the cycle may clear the residues that stop a reactant by itself. A window is where growth is self-limited, the metal's share of the deposit is within 9 at.% of the film's, the precursor doesn't go on depositing with its residues, and no foreign solid is named. One is named only if it's favoured at the end of every dose (in unlimited growth, of the precursor's), among the elements and the incomplete set of compounds, nearly all binary, that were calculated. The face also has to hold over one atom a nm² of each of its foreign elements, even if only in whole ligands, so a solid may be favoured within a window too. Of several, the one that gains most for each of its atoms is named, though another may be more stable. Wherever growth passed those tests as self-limited, up to five cycles were also run with the precursor's dose 100 times as long, and likewise with that of any co-reactant with Al or Zn. The precursor's part of a deposit is its metal, and that co-reactant's is all the rest. Unless that part was then under 4.5 atoms a nm², or under 7.5 times the usual growth, whole runs followed with the dose 10 and 100 times as long, and one that swings gives its mean. A rise from one length to the next is steep if each usual dose's length adds over 0.15 atoms a nm², and over a quarter of the usual growth. Growth doesn't count as self-limited where that part passes 45 atoms a nm² (80 for the precursor on a metal, with a co-reactant of Si or B, or with one of Al or Zn where the precursor alone deposits under 0.15) with or after a steep rise, even if it then levels off. Where the hundredfold dose gave under 45, but over 13.5 and over 22.5 times the usual growth, a dose 1,000 times as long was run too, which counts only if its own rise is steep. All those runs start from the clean face, which a longer dose can poison sooner, so a rise can be missed. The amounts are given up to 400 °C, and not for the further runs. All four functionals put every checked deposition from a halide, a carbonyl or RuO4 too far uphill, by about half of its enthalpy's mean size, so a lack of growth, or etching, may be false even where they agree.", "doubt": "Any metal from the precursor by itself grows at this compound face's rates, though it would soon cover the face, so such growth may be false. The precursor's carbon has no sink in the model's main runs, so any that stays shuts the face, and limits the growth by assumption. A lack of deposition by the precursor alone, or a window's upper end, is therefore no sign that it's stable. In the other limit, if its carbon can also become graphite with no barrier, which may be too easy, the precursor alone first goes on depositing at 250 °C in rev-vdW-DF2. Only bare C atoms and chains become graphite, so any other fragments can jam the face, and delay that by over 100 K. Growth counts as self-limited at 450 to 475 and 550 to 650 °C in optB88-vdW, though it's unlimited at a lower temperature. Only thresholds tell the two apart, so it may still rise in step with the dose. Near or below the simulated amounts of N*, DFT's layers rebuild the face or react, so their saturation is unsure, and a real face may go on reacting.", "rev-vdW-DF2": {"outcomes": {"50 to 225 °C": "no growth of HfSi, with solid SiC favoured", "250 to 275 °C": "no growth of HfSi, with solid Si3N4 favoured; the precursor by itself deposits more if its residues can form HfC", "300 to 325 °C": "no growth of HfSi, with solid Si3N4 favoured", "350 °C": "self-limited growth, off the film's composition, with solid Si3N4 favoured; the precursor by itself deposits more if its residues can form HfC", "375 to 525 °C": "self-limited growth, off the film's composition, with solid Si3N4 favoured", "550 to 650 °C": "self-limited growth, off the film's composition"}, "°C": [100, 150, 200, 250, 300, 350, 400], "Hf in a cycle": [0, 0, 0.013, 0.0063, 0, 0.29, 1.3], "Si in a cycle": [0, 0, 0.027, 0.013, 0.0056, 0.59, 2.6], "Hf from the precursor alone, with no sink for its carbon": [0, 0, 0, 0.14, 0.027, 0.02, 0.011], "the same if its residues can form solids": [0, 0, 0, 0.2, 0.12, 0.23, 0.027], "Hf from the precursor alone, if its residues can form solids, and its carbon graphite, with no barrier": [0, 0, 0, 0.21, 3.3, 24, 200], "atoms a nm² in a cycle with longer doses of Hf(N(CH3)2)4": {"350 °C, where a longer dose's amounts are still changing": {"times as long": [1, 10, 100], "Hf": [0.29, 1.1, 5.2], "Si": [0.59, 2.2, 10]}}, "still_changing_in_the_last_cycle": "225 to 250 and 325 to 350 °C", "earlier_cycles_that_did_grow_where_the_last_doesn't,_if_ten_or_more": {"250 °C": 31, "275 °C": 18, "300 °C": 20, "325 °C": 35}, "C left in broken ligands by its first dose": [1.4, 1.1, 3.7, 4.4, 6.0, 6.6, 6.6], "at_325_°C_where_the_cycles_give_no_growth": {"left_on_each_nm2": {"N*": 16, "Si*": 15}, "most_limiting_step": "Hf(CH3NCH2)(N(CH3)2)* → Hf(N(CH3)2)* + CH3NCH2*, in the dose and purge of Hf(N(CH3)2)4. Its barrier on the bare face is 1.65 eV. Made ten times faster both ways, it raises the growth a few cycles later from 0.013 to 0.038, the most of 28 tried that pile up no residue. Over the last 20 of 200 more cycles the mean growth is 0.12 with that haste, and 0.012 without."}}, "r²SCAN+rVV10": {"outcomes": {"50 to 200 °C": "no growth of HfSi, with solid SiC favoured", "225 to 425 °C": "no growth of HfSi, with solid Si3N4 favoured", "450 to 600 °C": "self-limited growth, off the film's composition, with solid Si3N4 favoured", "625 to 650 °C": "self-limited growth, off the film's composition"}, "°C": [100, 150, 200, 250, 300, 350, 400], "Hf in a cycle": [0, 0, 0, 0, 0.06, 0, 0.013], "Si in a cycle": [0, 0, 0, 0.0052, 0.12, 0.0061, 0.026], "Hf from the precursor alone, with no sink for its carbon": [0, 0, 0, 0, 0.03, 0.022, 0.021], "the same if its residues can form solids": [0, 0, 0, 0, 0.03, 0.1, 0.044], "Hf from the precursor alone, if its residues can form solids, and its carbon graphite, with no barrier": [0, 0, 0, 0, 0.031, 0.53, 4.4], "still_changing_in_the_last_cycle": "300 to 325 and 400 to 425 °C", "earlier_cycles_that_did_grow_where_the_last_doesn't,_if_ten_or_more": {"325 °C": 37, "350 °C": 21, "375 °C": 18, "400 °C": 25}, "C left in broken ligands by its first dose": [0.93, 0.89, 0.3, 2.3, 4.3, 4.9, 6.3], "at_400_°C_where_the_cycles_give_no_growth": {"left_on_each_nm2": {"N*": 16, "Si*": 15}, "most_limiting_step": "NH2* + H* → NH3*, in the dose and purge of H2. Its barrier on the bare face is 0.97 eV. Made ten times faster both ways, it raises the growth a few cycles later from 0.013 to 0.047, the most of 31 tried that pile up no residue. Over the last 20 of 200 more cycles the mean growth is 0.077 with that haste, and 0.012 without."}}, "optB88-vdW": {"outcomes": {"50 to 225 °C": "no growth of HfSi, with solid SiC favoured", "250 °C": "no growth of HfSi, with solid Si3N4 favoured", "275 to 350 °C": "no growth of HfSi, with solid Si3N4 favoured; the precursor by itself deposits more if its residues can form HfC", "375 °C": "unlimited growth, off the film's composition, with solid HfN favoured; the precursor by itself deposits more if its residues can form HfC", "400 to 425 °C": "unlimited growth, off the film's composition, with solid C favoured; the precursor by itself deposits more if its residues can form HfC", "450 to 475 °C": "self-limited growth, off the film's composition, with solid Si3N4 favoured; the precursor by itself deposits more if its residues can form HfC", "500 to 525 °C": "growth, off the film's composition, with solid Si3N4 favoured; the deposit rises steeply with a longer dose of Hf(N(CH3)2)4, to several layers; the precursor by itself deposits more if its residues can form HfC", "550 to 650 °C": "self-limited growth, off the film's composition; the precursor by itself deposits more if its residues can form HfC"}, "°C": [100, 150, 200, 250, 300, 350, 400], "Hf in a cycle": [0, 0, 0.0061, 0.015, 0, 0.041, 0.97], "Si in a cycle": [0, 0, 0.012, 0.029, 0, 0.082, 1.9], "Hf from the precursor alone, with no sink for its carbon": [0, 0, 0, 0.069, 0.2, 0.25, 0.29], "the same if its residues can form solids": [0, 0, 0, 0.082, 0.98, 0.87, 3.2], "Hf from the precursor alone, if its residues can form solids, and its carbon graphite, with no barrier": [0, 0, 0, 0.077, 0.79, 12, 100], "still_changing_in_the_last_cycle": "225 to 250 and 350 to 375 °C", "earlier_cycles_that_did_grow_where_the_last_doesn't,_if_ten_or_more": {"250 °C": 27, "275 °C": 16, "300 °C": 16, "325 °C": 22, "350 °C": 47}, "C left in broken ligands by its first dose": [0.33, 0.28, 3.1, 4.3, 5.6, 6.5, 6.6], "at_350_°C_where_the_cycles_give_no_growth": {"left_on_each_nm2": {"N*": 16, "Si*": 15}, "most_limiting_step": "Hf(CH3NCH2)(N(CH3)2)* → Hf(N(CH3)2)* + CH3NCH2*, in the dose and purge of Hf(N(CH3)2)4. Its barrier on the bare face is 1.68 eV. Made ten times faster both ways, it raises the growth a few cycles later from 0.04 to 0.16, the most of 27 tried that pile up no residue. Over the last 20 of 200 more cycles the mean growth is 0.31 with that haste, and 0.033 without."}}, "RPBE": {"outcomes": {"50 to 650 °C": "no growth of HfSi"}, "°C": [100, 150, 200, 250, 300, 350, 400], "Hf in a cycle": [0, 0, 0, 0, 0, 0, 0], "Si in a cycle": [0, 0, 0, 0, 0, 0, 0], "Hf from the precursor alone, with no sink for its carbon": [0, 0, 0, 0, 0, 0, 0], "Hf from the precursor alone, if its residues can form solids, and its carbon graphite, with no barrier": [0, 0, 0, 0, 0, 0, 0], "C left in broken ligands by its first dose": [0, 0, 0, 0, 0, 0, 0], "at_400_°C_where_the_cycles_give_no_growth": {"left_on_each_nm2": {"Si*": 15}}}, "rev-vdW-DF2, if every adsorbate crowds every other": {"50 °C": "no growth of HfSi, with solid SiC favoured", "75 to 200 °C": "no growth of HfSi, with solid C favoured", "225 °C": "no growth of HfSi", "250 °C": "no growth of HfSi, with solid Si3N4 favoured", "275 to 325 °C": "no growth of HfSi, with solid Si3N4 favoured; the precursor by itself deposits more if its residues can form Hf3N4", "350 to 425 °C": "no growth of HfSi, with solid Si3N4 favoured; the precursor by itself deposits more if its residues can form HfC", "450 to 500 °C": "no growth of HfSi; the precursor by itself deposits more if its residues can form HfC", "525 to 625 °C": "no growth of HfSi", "650 °C": "no growth of HfSi; the precursor by itself deposits more if its residues can form HfC"}}, "one_simulated_cycle": {"about": "Cycle 100 of rev-vdW-DF2's simulation at 375 °C, on each nm². Only the largest amounts are given.", "doses": [{"dose": "Hf(N(CH3)2)4", "gases_given_off_less_taken_up": {"H2(g)": 3.3, "CH3NCH2(g)": 2.5, "Hf(N(CH3)2)4(g)": -0.81, "HCN(g)": 0.65}, "left_after_its_purge": {"Si*": 15, "N*": 14, "C2*": 0.46}, "change_in_solids": {"HfSi(s)": 1.5, "HfSi2(s)": -0.72}}, {"dose": "SiH4", "gases_given_off_less_taken_up": {"H2(g)": 3.2, "SiH4(g)": -1.6}, "left_after_its_purge": {"Si*": 15, "N*": 14, "C2*": 0.45}, "change_in_solids": {"HfSi2(s)": 1.5, "HfSi(s)": -1.5}}, {"dose": "H2", "gases_given_off_less_taken_up": {"H2(g)": -0.91, "C2H4(g)": 0.25, "CH4(g)": 0.13, "HCN(g)": 0.13, "C2H2(g)": 0.078}, "left_after_its_purge": {"Si*": 15, "N*": 14}, "change_in_solids": {}}]}, "simulated_window_up_to_400_°C": {"rev-vdW-DF2": "none", "r²SCAN+rVV10": "none", "optB88-vdW": "none", "RPBE": "none", "agreement": "No functional has one.", "rev-vdW-DF2, if every adsorbate crowds every other": "none", "self-limited growth, without the window's other conditions": {"rev-vdW-DF2": "350 to 400 °C", "r²SCAN+rVV10": "none", "optB88-vdW": "none", "RPBE": "none"}}}